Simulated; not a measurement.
{"formula": "K3SmAs2S8", "space_group": "C2/c", "property": "relaxed structure and ground state", "method": {"name": "PBEsol", "program": "our DFT code", "in_general": "The crystal is relaxed with density functional theory in our DFT code, a plane-wave PAW code, using PBEsol, a GGA functional, with spin. DFT starts from a learned potential's guess (PET-MAD or PET-OMat) where that lies near the starting structure, and from the starting structure too where the guess goes far. A few collinear magnetic orders are tried wherever a moment survives, and the relaxation keeps the starting symmetry unless such an order lowers it. All this is at 0 K, for perfectly ordered crystals, without zero-point energy, spin–orbit coupling, a Hubbard U or long-range dispersion forces.", "caveats": ["Sm's empty 4f level may really lie below the conduction band, and narrow the gap.", "Holding 4f in the core can leave false steps in formation energy against La and Lu, which keep it in the valence. We haven't measured them in PBEsol. A frozen 4f shell overstates the lanthanides' contraction. In our r²SCAN tests against measured cells, insulators' volumes were typically 2% too large with Pr or Nd and 1 to 2% too small with Dy to Tm, against 0.5% too large with Y, La or Lu.", "Our PAW files hold the 4f electrons of Sm in the core, as those of a trivalent ion, so its 4f moments and levels are left out unless a method treats that shell by name."]}, "notes": ["Sm is calculated as trivalent, with its 4f electrons held in the core, so their moment and levels are left out. Its PAW file is pslibrary's, regenerated by Quantum ESPRESSO 7.5's atomic code with an added f projector that was set by agreement with VASP.", "Holding 4f in the core can leave false steps in formation energy against La and Lu, which keep it in the valence. We haven't measured them in PBEsol. A frozen 4f shell overstates the lanthanides' contraction. In our r²SCAN tests against measured cells, insulators' volumes were typically 2% too large with Pr or Nd and 1 to 2% too small with Dy to Tm, against 0.5% too large with Y, La or Lu. Sm's empty 4f level may really lie below the conduction band, and narrow the gap."], "structure": {"cell": {"a": 10.323, "b": 18.838, "c": 8.885, "beta": 117.47}, "sites": [["K", "4a", 0, 0, 0], ["K", "4e", 0, 0.2423, 0.25], ["K", "4e", 0, 0.4962, 0.25], ["Sm", "4e", 0, 0.7432, 0.25], ["As", "8f", 0.217, 0.3761, 0.1016], ["S", "8f", 0.0179, 0.3565, 0.5255], ["S", "8f", 0.1837, 0.178, 0.6536], ["S", "8f", 0.2015, 0.1736, 0.061], ["S", "8f", 0.2467, 0.0117, 0.873]], "relaxed_in": "PBEsol", "starting_structure": "a measured one from the Crystallography Open Database", "before_relaxation": {"space_group": "C2/c", "cell": {"a": 10.374, "b": 18.823, "c": 8.848, "beta": 117.01}, "sites": [["K", "4a", 0, 0, 0], ["K", "4e", 0, 0.2362, 0.25], ["K", "4e", 0, 0.495, 0.25], ["Sm", "4e", 0, 0.743, 0.25], ["As", "8f", 0.218, 0.3769, 0.104], ["S", "8f", 0.0129, 0.3562, 0.5177], ["S", "8f", 0.1835, 0.1768, 0.6524], ["S", "8f", 0.2008, 0.1718, 0.0593], ["S", "8f", 0.2461, 0.0115, 0.8716]]}}, "values": {"volume_Å3_per_atom": 27.37, "density_g_per_cm3": 2.92, "formation_energy_eV_per_atom": -0.922, "band_gap_eV": 1.62, "least_direct_gap_eV": 1.74, "magnetic_order_without_4f_moments": "none"}, "measured": ["Measured at 220 K: a = 10.374 Å, b = 18.823 Å, c = 8.848 Å and β = 117.01° (Wu et al., Inorganic Chemistry, 2006; COD 4332844). The relaxed volume is 0.4% smaller. In the measured cell, the relaxed fractional coordinates put every atom within 0.12 Å of its measured place."], "notes_on_the_results": {"notes": ["Relaxed K₃SmAs₂S₈: space group C2/c, 28 atoms in the primitive cell, 27.37 Å³ per atom, 2.92 g/cm³", "Neighbours: K1 has 8 S (2 at 3.12, 2 at 3.23 and 4 at 3.78 Å). K2 and K3 have 8 S at 3.17 to 3.54 Å. Sm has 8 S at 2.81 to 3.04 Å. As has 4 S (1 at 2.14, 2 at 2.18 and 1 at 2.19 Å) [AsS₄ tetrahedron, angles 105 to 113°]. S1 and S2 have 1 As at 2.18 Å, 1 Sm at 2.81 to 2.83 Å and 3 K at 3.20 to 3.78 Å. S3 has 1 As at 2.19 Å, 2 Sm at 3.02 and 3.04 Å and 2 K at 3.47 and 3.78 Å. S4 has 1 As at 2.14 Å and 4 K at 3.12 to 3.27 Å. The shortest K–As distance is 3.76 Å.", "DFT ends in this structure both from the starting structure and from a learned potential's guess.", "Formation energy: −0.922 eV per atom, from bcc K (space group Im-3m), rhombohedral Sm (space group R-3m), grey As (space group R-3m) and orthorhombic S₈ (space group Fddd).", "Magnetism: no moments survive from a start with parallel spins. Sm's 4f moment is left out, since its 4f electrons are held in the core.", "Band gap (PBEsol): 1.62 eV, indirect, from the zone-boundary point k = (0, 1, 0) to Γ. The least direct gap is 1.74 eV, at the zone-boundary point k = (0, 1, 0). Here k is in the reciprocal axes of the conventional cell."]}, "run_times": {"this_calculation": ["The learned potential PET-OMat, first guess at the structure, which DFT may not use (28 atoms): 13 s on 4 vCPUs (AMD EPYC).", "Our DFT code, PBEsol single point, 2 runs (28 atoms, 16 k-points, spin-polarised): 74 to 79 s each on 4 vCPUs (AMD EPYC).", "Our DFT code, PBEsol single point (28 atoms, 48 k-points): 10 s on 16 vCPUs (AMD EPYC).", "Our DFT code, PBEsol relaxation, 2 runs (28 atoms): 56 s (12 k-points, 5 steps) and 2.0 min (16 k-points, 8 steps) on 16 vCPUs.", "Our DFT code, PBEsol single point with band energies (28 atoms, 16 k-points, bands at 44 k-points): 14 s on 16 vCPUs (AMD EPYC).", "Our DFT code, PBEsol single point with band energies (28 atoms, 16 k-points, bands at 10 k-points): 24 s on 4 vCPUs (AMD EPYC).", "Together these used 65 vCPU-minutes."]}}